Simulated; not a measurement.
{"formula": "WSeS", "space_group": "P-6m2", "property": "effective masses", "method": {"name": "r²SCAN+rVV10 without spin–orbit coupling or phonons, as the bare bands' conductivity masses, averaged over each edge's carriers at 300 K", "program": "The DFT code and BoltzTraP2 26.3.1", "known_error": "In our tests against HSE06 with spin–orbit coupling, r²SCAN's mean masses were 8% off for the electrons of 12 semiconductors and 13% off for the holes of nine, which were mostly too light."}, "notes": ["A carrier's mass is the harmonic mean over directions.", "The distance to the next band is the least at one k-point, among the states within 0.1 eV of the edge.", "Spin–orbit coupling on its heavy atoms can change the masses markedly.", "Values are capped at 50 mₑ. A heavier mass is only rough, and the interpolation's noise can make it far too light.", "The remaining notes are on the crystal's structure and ground state.", "With spin–orbit coupling a gap in r²SCAN+rVV10 is usually too narrow, so it needn't be nearer the real one than the gap without."], "caution": "Some of these results are doubtful; see the notes after them.", "structure": {"cell": {"a": 3.232, "c": 12.826}, "sites": [["W", "1a", 0, 0, 0], ["W", "1d", "1/3", "2/3", 0.5], ["Se", "2g", 0, 0, 0.3682], ["S", "2h", "1/3", "2/3", 0.1203]], "relaxed_in": "r²SCAN+rVV10", "starting_structure": "a calculated one from the Alexandria database"}, "values": {"electron_mass_mₑ": 0.44, "electron_masses_by_direction_mₑ": {"in the ab plane": 0.29, "along c": "over 50"}, "electron_density_of_states_mass_mₑ": 1.5, "effective_density_of_conduction_states_at_300_K_per_cm3": 4.7e+19, "conduction_bottom_at": "K", "distance_to_the_next_conduction_band_eV": 0.98, "hole_mass_mₑ": 0.74, "hole_masses_by_direction_mₑ": {"in the ab plane": 0.69, "along c": 0.88}, "hole_density_of_states_mass_mₑ": 0.75, "effective_density_of_valence_states_at_300_K_per_cm3": 1.6e+19, "valence_top_at": "Γ", "distance_to_the_next_valence_band_eV": 0.49}, "ground_state": {"method": "r²SCAN+rVV10", "program": "dft", "energy_above_hull_meV_per_atom": 13, "magnetic_order": "none"}, "notes_on_the_results": {"notes": ["Electrons, whose edge lies at K: 0.29 mₑ in the ab plane and over 16000 along c, with a harmonic mean of 0.44. Their density-of-states mass, with all bands and valleys, is 1.53 mₑ. At the edge's own wavevector, the next band lies 1.02 eV higher. Among the states within 0.1 eV of the edge, that vertical distance falls to about 0.98 eV.", "With spin–orbit coupling the valence top is at K, so the holes' masses may differ from these.", "The remaining notes are on the crystal's structure and ground state.", "The crystal's relaxation began in space group P3m1 with 6 atoms in the primitive cell, and ended within 0.03 Å of the higher symmetry of space group P-6m2.", "At its size, the gap in r²SCAN+rVV10 is typically 20 to 40% too narrow, by our tests, and can be under half the real one."]}, "run_times": {"this_property": ["r²SCAN+rVV10 single point with band energies, 5 runs (6 atoms, 300 k-points): from 6 s (bands at 1 k-point) to 19 s (bands at 126 k-points) on 4 vCPUs (AMD EPYC), summing to 56 s.", "r²SCAN+rVV10 single point with band energies, 2 runs (6 atoms, 300 k-points, bands at 320 k-points): 6 to 10 s each on 16 vCPUs (AMD EPYC).", "BoltzTraP2, band interpolation and Boltzmann transport (6 atoms, 3 bands, 300 irreducible k-points): 43 s on 4 vCPUs (Intel Xeon).", "Together these used 11 vCPU-minutes."]}}